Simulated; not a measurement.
{"formula": "Sr(AsF6)F", "space_group": "P-1", "property": "surface energy and band edges", "of": {"face": "(0 1 0)", "termination": "F, with F at 0.50 Å beneath it as cut"}, "method": {"name": "r²SCAN on a slab, with HSE06 for the band edges that are marked so", "program": "dft", "known_error": "In our tests on ten faces, ionisation energies were on average 0.4 eV off in HSE06 and 0.8 in r²SCAN, and up to 1.1 and 1.7 too low (MgO), and seven faces' affinities 0.3 and 0.4 eV off on average, and up to 0.9 and 1.2; the surface energy is untested."}, "notes": ["The cut isn't flat, but goes round some atoms.", "The cut breaks 11.1 Sr–F (2.57 to 2.77 Å) bonds per nm², for the two new faces together.", "The slab is bare and stoichiometric. A learned potential (PET-OMat) chose its cut and starting positions, from which r²SCAN relaxed it, with its middle held. A reconstruction may have been missed.", "The remaining notes are on the crystal's structure and ground state.", "The gap of a halide in r²SCAN is typically 25 to 35% too narrow, by our tests."], "caution": "The crystal's structure or ground state is in some doubt; see the notes after the results.", "structure": {"cell": {"a": 4.654, "b": 7.202, "c": 7.759, "alpha": 104.43, "beta": 84.95, "gamma": 98.4}, "sites": [["Sr", "2i", 0.2399, 0.3203, 0.337], ["As", "2i", 0.3333, 0.1844, 0.8161], ["F", "2i", 0.1051, -0.0289, 0.8239], ["F", "2i", 0.1914, 0.1811, 0.6139], ["F", "2i", 0.0735, 0.3196, 0.9322], ["F", "2i", 0.2549, 0.6012, 0.5863], ["F", "2i", 0.433, 0.6076, 0.2], ["F", "2i", 0.5272, 0.8094, 0.9808], ["F", "2i", 0.4057, -0.0434, 0.2968]], "relaxed_in": "r²SCAN", "starting_structure": "a guess, made by putting other elements into another crystal's structure, and relaxing or resizing it with learned potentials", "slab": {"atoms": 54, "thickness_A": 20.8, "surface_cell": {"a": 4.65, "b": 7.76, "gamma": 95.0}}}, "values": {"surface_energy_J_per_m2": 0.27, "ionisation_energy_eV": 9.58, "electron_affinity_eV": 4.08, "ionisation_energy_hse06_eV": 10.66, "electron_affinity_hse06_eV": 3.68, "gap_at_face_eV": 5.5, "tensile_surface_stress_averaged_over_directions_N_per_m": 0.7, "outer_atoms_move_out_from_slab_middle_A": {"F": 0.03}}, "ground_state": {"method": "r²SCAN", "program": "dft", "energy_above_hull_meV_per_atom": 0, "magnetic_order": "none"}, "notes_on_the_results": {"notes": ["The remaining notes are on the crystal's structure and ground state.", "The crystal's relaxation moved far from the starting structure."]}, "run_times": {"this_property": ["The learned potential PET-OMat, first guess at the structure, which DFT may not use (18 atoms): 9 s on 4 vCPUs (AMD EPYC).", "The learned potential PET-OMat, screening and relaxations of candidate slabs, 3 runs (at most 128 atoms): from 2.4 min (1 face) to 11 min (13 faces) on 16 vCPUs (AMD EPYC), summing to 16 min.", "r²SCAN relaxation in a fixed cell, 6 runs (cell with vacuum): from 25 s (54 atoms, 9 k-points, 10 steps) to 2.0 min (90 atoms, 9 k-points, 7 steps) on 16 vCPUs, summing to 4.9 min.", "r²SCAN single point, 7 runs (cell with vacuum): from 6 s (54 atoms, 4 k-points) to 46 s (90 atoms, 9 k-points) on 16 vCPUs, summing to 3.1 min.", "r²SCAN single point, 5 runs: from 24 s (18 atoms, 60 k-points) to 42 s (36 atoms, 6 k-points, cell with vacuum) on 4 vCPUs (Intel Xeon), summing to 2.7 min.", "r²SCAN single point with band energies, 3 runs (cell with vacuum): from 26 s (54 atoms, 15 k-points, bands at 29 k-points) to 45 s (90 atoms, 9 k-points, bands at 20 k-points) on 16 vCPUs, summing to 1.9 min.", "r²SCAN single point with band energies, 2 runs (18 atoms, bands at 1 k-point): 20 s (24 k-points) and 27 s (40 k-points) on 4 vCPUs (Intel Xeon).", "HSE06 single point, 4 runs: from 17 s (18 atoms, 24 k-points) to 79 s (36 atoms, 6 k-points, cell with vacuum) on 16 vCPUs (Intel Xeon), summing to 3.8 min.", "Together these used 8.1 vCPU-hours.", "These runs were for 3 cuts of its faces together."]}}